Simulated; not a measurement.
{"film": "amorphous Ga–Zn oxide (Ga:Zn = 5:1)", "defect": "an oxygen vacancy", "method": "Plane-wave PAW DFT in VASP 6.6.1, with the potentials In_d, Ga_d_GW, Zn, O and H, at 450 eV, in a periodic amorphous cell of about 72 metal atoms, made self-consistent at the one k-point (¼, ¼, ¼). Each run begins with a rough one in PBEsol, which in a charged cell gives a BRMIX warning, as it starts from neutral atoms. Every run is a single point at a structure that r²SCAN relaxed in our DFT code, in a cell that a learned potential had quenched. A defect's structure is a minimum from a search about one site. It needn't be the lowest there, nor its charge the stable one. The cell has one defect for about 100 O, and a uniform background cancels any charge. Its O are matched to the perfect film's by the least movement, which also names any vacant site, and a distance from the defect is from the nearest of that site and its H. r²SCAN and LAK are meta-GGAs, and HSE06 is a screened hybrid. A shift is a core electron's binding energy, as XPS sees it, less its element's mean in the perfect cell. An initial-state shift has no hole, and is that of the depth of r²SCAN's 1s level, for the metals too. A shift with the hole comes from the cost in total energy of taking an electron from one atom's O 1s, In 3d, Ga 2p or Zn 2p shell and out of the cell, while the valence electrons relax, without spin, and the atoms and the other core electrons are held. That cost less the 1s level's depth is set against its mean over eight O, or two atoms of that metal, drawn at random from the perfect cell, and the difference is added to the initial-state shift. A defect's cell is aligned with the perfect one on the levels of the half of the atoms that lie furthest from the defect. The atoms described are any hydroxyl's O, the nearest metal to any H on metal and, where electrons are trapped, the nearby metal or pair of metals whose spheres gain most s electrons in r²SCAN. Beside an H, those must also match the metals that hold the electrons in our DFT code. If that leaves no O or no metal, the most changed one is added, which is that within 4 Å whose 1s level the defect moves most, up or down. In, Ga and Zn count as bonded to O within 2.65, 2.35 and 2.5 Å, and to H within 2.45, 2.2 and 2.25, and H to O within 1.3.", "film's_making": "The film is modelled by 8 cubic, periodic and stoichiometric cells of 174 atoms, with no surface and no hydrogen of their own. A learned potential cooled each from a melt, at 10 K/ps from 1,900 to 700 K, at no pressure. r²SCAN relaxed the cells to zero pressure, though a cube keeps a shear stress of about 1 GPa, and aged them: it put a vacancy (neutral, and +2) or a proton at each O, or a hydride beside each metal atom, relaxed, undid that and relaxed again, and kept any form that was over 0.04 eV lower with no O–O or metal–metal bond. A wider search can still find lower ones. A sputtered or ALD film isn't made so, and its structure may differ.", "known_errors": "An initial-state shift can have the wrong sign beside a defect: in our first 450 or so defects, r²SCAN's hole added 0.4 to 1.0 eV at a hydroxyl, and took 0.3 to 1.0 eV from a metal with trapped electrons, 0.2 ± 0.1 from a hydride's metal and 0.1 ± 0.2 from an O beside a vacancy. Beside a charged defect that was alone, with no free carriers, the shifts would be roughly 0.2 eV higher for each positive charge and lower for each negative one, which can be 100% of them, and that isn't added. The few drawn atoms leave the zero of the shifts with a hole unsure by about 0.04 eV, or 8% of a shift of 0.5 eV. In five defects' cells, a cutoff of 600 eV or four k-points moved r²SCAN's shifts by at most 0.01 eV, or 2% of their mean size. Between gases, such shifts were within about 5% of those of PySCF with all electrons, though each metal had only two or three gases. No larger cell was tried, and no second code has repeated a film.", "lab_check": "Against hydroxyls' measured O 1s shifts in eight crystalline hydroxides and oxyhydroxides, r²SCAN's were 14% (0.16 eV) off on average, mostly too small, which passes our bar of 25%. LAK's and HSE06's were 12% off. In amorphous InGaZnO₄, ZnGa₂O₄ and ZnAl₂O₄, seven separations of O 1s from a metal's line, less the same in that metal's own oxide, were 92% (0.23 eV) off in r²SCAN, which misses that bar, though the sources themselves scatter by 0.1 to 0.3 eV. The shifts of metal–metal bonds in GaSe and InSe had the right sign and were 33% too small, but are too few for a test. No shift at a vacancy or a hydride was checked.", "series": "XPS shifts: oxygen vacancies in amorphous Ga–Zn oxide (Ga:Zn = 5:1)", "cell": {"name": "cell 6, site 129", "atoms_with_no_defect": "Ga60 Zn12 O102", "side_Å": 12.78, "film's_density_g/cm³": 5.2}, "charge": "0", "metals_about_the_vacant_site_in_the_perfect_film": "GaZn2", "atoms_within_4_Å_of_the_defect_or_described_below,_by_their_numbers_in_this_cell,_xyz_in_Å": "the vacant site: 0.00 0.00 0.00; Ga 37: -1.52 0.05 0.24; Zn 70: 0.35 -0.70 -1.40; O 120: -1.25 1.88 1.00; Zn 71: 2.28 0.74 0.61; O 146: 2.27 0.01 -1.36; O 99: 2.28 -0.66 2.02; O 95: -2.61 -0.77 1.57; O 172: -0.17 -0.01 -3.20; O 80: -3.04 0.27 -0.99; Ga 47: -0.21 1.98 2.56; O 168: 1.58 1.97 2.26; O 78: 0.58 -2.73 -1.98; O 123: 0.61 2.51 -2.30; Ga 7: -0.98 1.66 -2.98; O 156: -0.47 0.37 3.52; Ga 12: 1.06 -0.64 3.39; O 166: -1.66 -3.22 -0.02; Zn 68: 2.40 1.94 -2.07; O 81: 2.87 2.51 -0.24; O 164: -2.02 2.75 -1.75; Ga 11: -2.03 3.37 0.03; Ga 32: -1.12 -3.36 -1.73", "atoms": [{"line": "O 1s of atom 146", "is": "the most changed O within 4 Å", "neighbours_(and_how_many_O_each_metal_has)": "Ga at 1.84 Å (4 O), Zn at 2.04 Å (3 O), Zn at 2.06 Å (4 O), Zn at 2.10 Å (5 O)", "from_the_defect_Å": 2.65, "in_the_perfect_film": "Ga at 1.79 Å (4 O), Zn at 1.96 Å (4 O), Zn at 1.99 Å (4 O), Zn at 2.38 Å (5 O)", "moved_from_there_Å": 0.27, "initial-state_shift_in_r²SCAN_eV": 0.17, "of_which_the_change_from_the_perfect_film_eV": 0.5, "shift_with_the_hole_eV": {"r²SCAN": -0.09, "LAK": -0.12, "HSE06": -0.1}}, {"line": "Ga 2p of atom 37", "is": "a metal with a share of the trapped electrons", "neighbours": "O at 1.90, 1.96 and 1.99 Å; nearest metal Zn at 2.60 Å", "from_the_defect_Å": 1.54, "in_the_perfect_film": "O at 1.82, 1.85, 1.90 and 1.92 Å; nearest metal Ga at 3.16 Å", "moved_from_there_Å": 0.46, "s_electrons_gained_in_r²SCAN": 0.12, "initial-state_shift_in_r²SCAN_eV": -0.19, "of_which_the_change_from_the_perfect_film_eV": 0.02, "shift_with_the_hole_eV": {"r²SCAN": -0.63, "LAK": -0.66, "HSE06": -0.68}}, {"line": "Zn 2p of atom 70", "is": "a metal with a share of the trapped electrons", "neighbours": "O at 2.00, 2.04 and 2.13 Å; nearest metal Ga at 2.60 Å", "from_the_defect_Å": 1.6, "in_the_perfect_film": "O at 1.95, 1.95, 1.96 and 2.02 Å; nearest metal Zn at 2.98 Å", "moved_from_there_Å": 0.38, "s_electrons_gained_in_r²SCAN": 0.06, "initial-state_shift_in_r²SCAN_eV": 0.66, "of_which_the_change_from_the_perfect_film_eV": 0.83, "shift_with_the_hole_eV": {"r²SCAN": 0.08, "LAK": 0.02, "HSE06": 0.05}}], "other_atoms_within_4_Å": {"columns": "the atom (and its neighbours), its distance from the defect in Å, its initial-state shift in r²SCAN, and the change in that from the perfect film, in eV", "rows": ["O 120 (Ga3) 2.46 0.16 -0.13", "Zn 71 (5 O) 2.47 0.49 0.50", "O 99 (Ga2Zn) 3.12 -0.32 0.25", "O 95 (Ga3) 3.14 -0.61 -0.19", "O 172 (Ga2Zn) 3.20 -0.53 -0.02", "O 80 (Ga3) 3.20 -0.25 -0.32", "Ga 47 (4 O) 3.24 0.03 -0.01", "O 168 (Ga2Zn) 3.39 -0.30 0.06", "O 78 (Ga2Zn) 3.42 0.23 -0.16", "O 123 (Ga2Zn) 3.46 -0.58 -0.05", "Ga 7 (5 O) 3.55 -0.61 -0.07", "O 156 (Ga3) 3.57 0.21 0.03", "Ga 12 (4 O) 3.61 -0.17 0.10", "O 166 (Ga3) 3.62 -0.15 -0.02", "Zn 68 (4 O) 3.72 -0.30 0.19", "O 81 (GaZn3) 3.82 -0.52 0.03", "O 164 (Ga3) 3.84 -0.45 0.03", "Ga 11 (5 O, was 6 O) 3.93 0.19 -0.07", "Ga 32 (4 O) 3.95 0.32 -0.06"]}, "initial-state_shifts_in_r²SCAN_of_the_cell's_101_O": {"mean_change_from_the_perfect_film_of_the_13_within_4_Å_eV": 0.0, "greatest_eV": {"here": 1.12, "at_the_same_sites_in_the_perfect_film": 1.24}, "number_over_+0.8_eV": {"here": 5, "at_the_same_sites_in_the_perfect_film": 4}}, "mean_seconds_for_one_hole_on_16_vCPUs,_with_the_last_two_starting_from_r²SCAN's_orbitals": {"the start in PBEsol": 360, "r²SCAN": 457, "LAK": 461, "HSE06": 3668}, "run_times": ["r²SCAN ground state, with core levels and field gradients, in VASP, 2 runs (173 to 174 atoms): 408 to 424 s each on 16 vCPUs (AMD EPYC, Intel Xeon).", "single points with a core hole in r²SCAN, then LAK, then HSE06, in VASP, 3 runs (173 atoms): 4,301 to 5,829 s each on 16 vCPUs (AMD EPYC, Intel Xeon).", "LAK ground state, with core levels and field gradients, in VASP (173 atoms): 576 s on 16 vCPUs (Intel Xeon).", "HSE06 ground state, with core levels and field gradients, in VASP (173 atoms): 4,654 s on 16 vCPUs (AMD EPYC)."]}